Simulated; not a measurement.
{"formula": "BaNi2Sn2O7", "space_group": "I4/mmm", "property": "electronic permittivity and Born charges", "method": {"name": "HSE06 perturbation theory, with the ions held, on the structure from r²SCAN+U (U = 2.4 eV on Ni), in its magnetic order and averaged over that order's domains", "program": "dft", "known_error": "In our tests of HSE06 on 15 magnetic insulators, beside four in which it gave no value or didn't finish, the electronic permittivity was typically 6% from the measured one, and no crystal's mean error was much over 10%, except in two compounds of Eu, whose values were 20 and 51% too high."}, "notes": ["The indices and the reflectance, at normal incidence, hold well below the gap and above the vibrations, and the polarisability is by Clausius and Mossotti's relation. A single permittivity is a mean over directions, and the single index and the reflectance follow from the mean electronic permittivity. The principal indices are listed lowest first, and the birefringence is their spread.", "Tensors have x along a and y in the plane of a and b, and a Born tensor is that of the atom at its site's listed position, with a row for each direction of the field. An element's sites are numbered in the structure's order.", "The structure's stability wasn't tested in HSE06.", "The values leave out spin–orbit coupling.", "The remaining notes are on the crystal's structure and ground state.", "In our tests on oxides of divalent Mn or Ni, the gap in r²SCAN with a U was mostly too narrow, by up to 1.8 eV.", "r²SCAN+U can choose the wrong magnetic order, or give one to a crystal that really has none."], "structure": {"cell": {"a": 4.152, "c": 16.966}, "sites": [["Ba", "2a", 0, 0, 0], ["Ni", "4d", 0, 0.5, 0.25], ["Sn", "4e", 0, 0, 0.3809], ["O", "2b", 0, 0, 0.5], ["O", "4e", 0, 0, 0.2607], ["O", "8g", 0, 0.5, 0.1235]], "relaxed_in": "r²SCAN+U (U = 2.4 eV on Ni)", "starting_structure": "a calculated one from the Alexandria database"}, "values": {"electronic_permittivity": 4.22, "refractive_index": 2.06, "principal_refractive_indices": [2.048, 2.059, 2.059], "birefringence": 0.011, "reflectance_below_the_gap": 0.119, "electronic_polarisability_Å3_per_formula_unit": 18.1, "electronic_permittivity_tensor": [[4.24, 0, 0], [0, 4.24, 0], [0, 0, 4.19]], "born_charges_e": [{"site": "Ba", "mean": 2.76, "tensor": [[2.67, 0, 0], [0, 2.67, 0], [0, 0, 2.94]]}, {"site": "Ni", "mean": 2.11, "tensor": [[2.13, 0, 0], [0, 2.13, 0], [0, 0, 2.08]]}, {"site": "Sn", "mean": 4.38, "tensor": [[4.52, 0, 0], [0, 4.52, 0], [0, 0, 4.08]]}, {"site": "O1", "mean": -2.44, "tensor": [[-1.93, 0, 0], [0, -1.93, 0], [0, 0, -3.46]]}, {"site": "O2", "mean": -2.07, "tensor": [[-2.31, 0, 0], [0, -2.31, 0], [0, 0, -1.6]]}, {"site": "O3", "mean": -2.29, "tensor": [[-3.2, 0, 0], [0, -1.51, 0], [0, 0, -2.15]]}]}, "ground_state": {"method": "r²SCAN+U", "program": "dft", "energy_above_hull_meV_per_atom": 49, "magnetic_order": "antiferromagnetic"}, "run_times": {"this_property": ["HSE06 single point (24 atoms, 3×3×3 k-mesh, spin-polarised): 39 s on 16 vCPUs (Intel Xeon).", "HSE06 DFPT permittivity and Born charges with their ground state (24 atoms, 3×3×3 k-mesh, further k-points of its own for the field's response, spin-polarised): 15 min on 32 vCPUs (Intel Xeon).", "Together these used 8.0 vCPU-hours."]}}